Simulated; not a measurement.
{"formula": "LaTaS4", "space_group": "I4_1/amd", "property": "Bader charges", "method": {"name": "r²SCAN+rVV10, with Bader's analysis of the density", "program": "our DFT code", "known_error": "In our tests on over 100 crystals, our DFT code's and VASP's mean charges of an element differed by 0.01 e in the median, and by about 0.3 e at most, in perchlorates, where our DFT code's match a calculation with all the electrons."}, "notes": ["A Bader charge is not an oxidation state: in a salt it's usually smaller, and in an alloy it also counts how the atoms share the space.", "Our own script averages the atoms' charges, and gives any maximum of the density on a bond between two like atoms of a non-metal or metalloid to those atoms.", "The values leave out spin–orbit coupling.", "The remaining notes are on the crystal's structure and ground state.", "The gap in r²SCAN+rVV10 is typically 20 to 30% too narrow, by our tests."], "values": {"mean_charges_e": {"La": 1.98, "Ta": 2.11, "S": -1.02}, "mean_basin_volumes_Å3": {"La": 20.7, "Ta": 14.7, "S": 33.2}}, "structure": {"origin_choice": 2, "cell": {"a": 9.308, "c": 7.774}, "sites": [["La", "4a", 0, 0.75, 0.125], ["Ta", "4b", 0, 0.25, 0.375], ["S", "16h", 0, 0.0616, 0.1924]], "relaxed_in": "r²SCAN+rVV10", "starting_structure": "a calculated one from the Alexandria database"}, "ground_state": {"method": "r²SCAN+rVV10", "program": "our DFT code", "energy_above_hull_meV_per_atom": 68, "magnetic_order": "none"}, "run_times": {"this_property": ["Our DFT code, r²SCAN+rVV10 single point with Bader charges (12 atoms, 5×5×5 k-mesh): 19 s on 4 vCPUs (AMD EPYC)."]}}